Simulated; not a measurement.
{"formula": "Rb2CeSb2O6", "space_group": "C2/m", "property": "relaxed structure and formation energy", "method": {"name": "r²SCAN+rVV10", "program": "dft", "known_error": "On compounds with a large volume per atom in our tests, it missed measured formation enthalpies by 0.06 eV per atom and volumes by 1.7% on average. Its competing phases and elements may have used any of our builds. Put on one zero, their energies agreed within 0.13 meV per atom in nine of ten, but about one magnetic run in fifty ended in another state."}, "notes": ["The values with spin–orbit coupling rest on a further run, with no atom moved. All the others leave it out.", "The hull is built from a list of measured and predicted phases of these elements, in the same method. Most of those were relaxed by a learned potential and then loosely by DFT, which in a few left the potential's cell as it was.", "A label such as O1 counts that element's sites, in the structure's order.", "The formation energy is relative to bcc Rb, fcc Ce, rhombohedral Sb and O₂ molecules.", "Our list of phases has no other structure of this formula, so none was compared.", "The gap in r²SCAN+rVV10 is typically 20 to 30% too narrow, by our tests."], "values": {"formation_energy_eV_per_atom": -2.179, "energy_above_hull_meV_per_atom": 69, "cohesive_energy_eV_per_atom": 4.79, "band_gap_eV": 1.97, "gap_is_direct": true, "least_direct_gap_eV": 1.97, "density_g_per_cm3": 4.53, "volume_Å3_per_atom": 21.7, "magnetic_order": "none", "formation_energy_with_spin_orbit_eV_per_atom": -2.176, "band_gap_with_spin_orbit_eV": 1.89, "least_direct_gap_with_spin_orbit_eV": 1.89, "dimensions_of_bonding": 3, "is_polar": false, "nearest_neighbours_Å": {"Sb–O": 1.94, "Ce–O": 2.24, "Rb–O": 3.0}, "neighbours": {"Rb": "9 O (1 at 3.00, 2 at 3.02 and 6 at 3.06 Å)", "Ce": "6 O (2 at 2.24 and 4 at 2.25 Å) [CeO₆ octahedron]", "Sb": "3 O at 1.94 Å [SbO₃ trigonal pyramid]", "O1": "1 Sb at 1.94 Å, 1 Ce at 2.24 Å and 3 Rb (1 at 3.00 and 2 at 3.06 Å)", "O2": "1 Sb at 1.94 Å, 1 Ce at 2.25 Å and 3 Rb (1 at 3.02 and 2 at 3.06 Å)"}, "shortest_distances_of_other_pairs_Å": {"Rb–Sb": 3.5, "Rb–Ce": 3.75}, "lowest_mixture_of_other_formulas": [{"formula": "RbSbO2", "space_group": "C2/c", "share_of_atoms": 0.727, "formation_energy_eV_per_atom": -1.677, "structure_is_from": "the Materials Project"}, {"formula": "CeO2", "space_group": "Fm-3m", "share_of_atoms": 0.273, "formation_energy_eV_per_atom": -3.771, "structure_is_from": "the Materials Project"}], "energy_above_that_mixture_meV_per_atom": 69}, "structure": {"cell": {"a": 10.606, "b": 6.119, "c": 7.372, "beta": 93.78}, "sites": [["Rb", "4i", 0.3252, 0, 0.8282], ["Ce", "2a", 0, 0, 0], ["Sb", "4i", 0.3472, 0, 0.3044], ["O", "4i", 0.1841, 0, 0.1682], ["O", "8j", 0.0798, 0.2643, 0.8298]], "relaxed_in": "r²SCAN+rVV10", "before_relaxation": {"source": "a calculated one from the Alexandria database", "space_group": "C2/m", "cell": {"a": 10.791, "b": 6.229, "c": 7.695, "beta": 95.53}, "sites": [["Rb", "4i", 0.3213, 0, 0.8261], ["Ce", "2a", 0, 0, 0], ["Sb", "4i", 0.3534, 0, 0.2915], ["O", "4i", 0.1863, 0, 0.1629], ["O", "8j", 0.0762, 0.2628, 0.8365]]}}, "notes_on_the_results": {"notes": ["DFT reaches this structure both by itself and after a learned potential has taken the relaxation's first steps. No distortion of lower symmetry was looked for, except any that an order of spins or orbitals brings, so the crystal may be unstable against one.", "Through its 6 O, Ce shares corners with 6 Sb. Through its 3 O, Sb shares corners with 3 Ce. That count leaves out Rb.", "The strongest bonds, judged by their lengths, form a three-dimensional network only if contacts that aren't among the listed neighbours are counted too, of which the shortest is Rb–Sb at 3.88 Å.", "No moments survive from a start with parallel spins.", "The band gap is direct, at the zone-boundary point k = (0.5, 0.5, −0.5). The conduction bands are as low at the zone-boundary point k = (0, 0, 0.5), to within 0.01 eV. Here k is in the reciprocal axes of the conventional cell."]}, "run_times": {"relaxation_and_ground_state": ["The learned potential PET-MAD, first guess at the structure, which DFT may not use (11 atoms): 17 s on 4 vCPUs (Intel Xeon).", "r²SCAN+rVV10 single point, 3 runs (11 atoms, 36 k-points): from 12 s to 21 s (spin-polarised) on 4 vCPUs (Intel Xeon), summing to 49 s.", "r²SCAN+rVV10 single point (11 atoms, 180 k-points): 4 s on 16 vCPUs (AMD EPYC).", "r²SCAN+rVV10 relaxation, 2 runs (11 atoms): 6 s (30 k-points, 5 steps) and 13 s (36 k-points, 7 steps) on 16 vCPUs (Intel Xeon).", "r²SCAN+rVV10 single point with band energies (11 atoms, 36 k-points, bands at 91 k-points): 13 s on 16 vCPUs (Intel Xeon).", "r²SCAN+rVV10 single point with band energies (11 atoms, 36 k-points, bands at 42 k-points): 26 s on 4 vCPUs (Intel Xeon).", "r²SCAN+rVV10+SOC single point with band energies (11 atoms, 36 k-points, bands at 12 k-points): 5 s on 16 vCPUs (AMD EPYC).", "Together these used 17 vCPU-minutes."]}}